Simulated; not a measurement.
{"formula": "Fe(CO3)(O2)", "space_group": "P1", "property": "orbital make-up of the electronic states", "method": {"name": "r²SCAN+U+rVV10 (U = 2.5 eV on Fe), with Löwdin's projections of the states", "program": "our DFT code", "known_error": "In our tests on eleven compounds of Cr to Ni, VASP's U, which acts on other orbitals than our DFT code's, gave the d states 1 to 9 points more of the valence edge, in one made the lowest empty state another band's, and moved the d states' centre up by up to 0.4 eV and the anion's p down by up to 0.6 in the five where those were compared, while another choice of orbitals often changes a share by 10 to 60% of itself."}, "notes": ["Our DFT code projects the states on free atoms' orbitals, made orthogonal by Löwdin's method, and our own script averages over energy, so counts and shares are approximate.", "A shell's centre is the mean energy of the middle 80% of its filled states, over all its element's atoms, and its marks are the means around their 10% and 90% points. Its count includes its share of the bonds, so a formally empty shell has one too.", "What a shell has below the lowest energy that is counted, as in the 2s bands of N, O and F, is left out, so its count can be short.", "Energies are from the valence-band top, and states are counted down to −12 eV. A shell may have gaps between its marks, so its centre is a mean and needn't be a level. Weight in a distant band can pull a mark far out, and the centre too.", "The U lowers the filled states of the shell that it acts on and raises the empty ones, so these figures depend on its size.", "The shares of the highest filled and the lowest empty state are means over any states that are degenerate with them. Those within 0.3 eV can differ, since a flatter band nearby can outweigh that state.", "The rest of the states lies in shells that aren't named, such as most elements' outer s, or in no orbital, as between the atoms. Most metals' empty p shells aren't projected on, so their neighbours' counts and shares take in part of that weight.", "The remaining notes are on the crystal's structure and ground state.", "In our tests on oxides, the gap in r²SCAN with a U missed measured ones by 0.5 eV on average, and was about as often too wide as too narrow.", "r²SCAN+U+rVV10 can choose the wrong magnetic order, or give one to a crystal that really has none."], "caution": "The crystal's structure or ground state is in some doubt; see the notes after the results.", "values": {"filled_shells": {"Fe 3d": {"electrons_per_atom": 5.7, "centre_eV": -5.75, "lower_mark_eV": -7.9, "upper_mark_eV": -1.7}, "C 2p": {"electrons_per_atom": 1.4, "centre_eV": -6.41, "lower_mark_eV": -7.9, "upper_mark_eV": -4.4}, "O 2p": {"electrons_per_atom": 4.5, "centre_eV": -4.01, "lower_mark_eV": -7.9, "upper_mark_eV": -0.7}}, "shares_within_0.3_eV_of_the_valence_band_top_percent": {"O 2p": 78, "Fe 3d": 19, "the rest": 2}, "shares_within_0.3_eV_of_the_conduction_band_bottom_percent": {"O 2p": 84, "Fe 3d": 14, "the rest": 2}, "shares_of_the_highest_filled_state_percent": {"O 2p": 75, "Fe 3d": 22, "the rest": 2}, "shares_of_the_lowest_empty_state_percent": {"O 2p": 87, "Fe 3d": 10, "the rest": 2}}, "structure": {"cell": {"a": 3.808, "b": 4.425, "c": 4.564, "alpha": 82.5, "beta": 78.27, "gamma": 88.47}, "sites": [["Fe", "1a", 0, 0, 0], ["C", "1a", 0.4916, 0.4894, 0.0027], ["O", "1a", 0.0568, -0.0061, 0.5478], ["O", "1a", 0.2974, 0.3828, 0.8462], ["O", "1a", 0.4948, 0.7866, 1.0041], ["O", "1a", 0.681, 0.3273, 0.1605], ["O", "1a", 0.8998, 0.7897, 0.4408]], "relaxed_in": "r²SCAN+U+rVV10 (U = 2.5 eV on Fe)", "starting_structure": "a calculated one from the Alexandria database"}, "ground_state": {"method": "r²SCAN+U+rVV10", "program": "our DFT code", "energy_above_hull_meV_per_atom": 165, "magnetic_order": "antiferromagnetic"}, "notes_on_the_results": {"notes": ["The remaining notes are on the crystal's structure and ground state.", "The crystal's relaxation moved far from the starting structure.", "The crystal's strongest bonds, judged by their lengths, formed layers before its relaxation, and now form a three-dimensional network."]}, "run_times": {"this_property": ["Our DFT code, r²SCAN+U+rVV10 single point with density of states (14 atoms, 120 k-points, 1,287-point k-mesh for the density of states, spin-polarised): 2.5 min on 16 vCPUs (AMD EPYC)."]}}